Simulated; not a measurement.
{"material": "amorphous Al₇₃Ca₁₆B₁₁ oxynitride with 7% N", "family": "silicate glasses and oxynitrides", "design": {"base": "Al", "second": "Ca", "second_percent": 16, "third": "B", "third_percent": 11, "fourth": null, "fourth_percent": 0, "nitrogen": 7}, "nominal_atomic_percent": {"Al": 30.78, "B": 4.64, "Ca": 6.75, "N": 4.05, "O": 53.79}, "method": "One cell of this glass, which learned potentials quenched from the melt and DFT then relaxed. One cell's values scatter about the glass's. Springs kept the hot anions from pairing. So fast a quench leaves more disorder than a real glass has, and the composition may really crystallise or unmix. VASP then calculated the cells in r²SCAN+rVV10 at one k-point, without spin. A cell counts as relaxed if no force is over 0.15 eV/Å. A learned potential proposes how the ions follow a strain or a field, and directions in which it slides are pinned. That can leave one cell's modulus a fifth too high. The moduli are Voigt's averages, an upper bound. Neighbours are counted within 1.32 times the cation's usual distance to its three nearest anions, and their means are over the cations. The mean bond length averages each kind of bond's median. The formation energy is from the elements' crystals and molecules, whose runs had their own cutoff and k-meshes, with no correction. The electrons' responses are plain r²SCAN's. The spectrum is of independent electrons on a finer mesh, with the empty bands raised by HSE06's shift. Tauc's line is fitted where α is 30,000 to 200,000 per cm, and no gap is given where it ends well below the cells' lowest transitions. The index is at 633 nm, from ε∞ in a finite field, with that spectrum's dispersion.", "check_against_measurements": {"summary": "Against measurements on dense films and bulk glasses of oxides and oxynitrides, this method's mean error, and its root-mean-square error in a change, were: density 1% low and 5% (45 cases); Young's modulus 18% low and 21% (29 cases); index 1% high and 3% (34 cases); dielectric constant κ 3% low and 37% (76 cases); Tauc gap 13% low and 23% (31 cases, and 1 with no value). Over amorphous materials of all sorts, they were 1% high and 2% for 50 bond lengths, and 1% high and 13% for 53 coordination numbers. No formation energy or thermal conductivity was compared.", "properties": {"density": {"bar": "met", "least_change_taken_as_resolved": "12%"}, "Young's modulus": {"bar": "missed, with an error in a change of 21% (23% among films), against a bar of 11% and 64% for predicting no change", "least_change_taken_as_resolved": "26%"}, "refractive index": {"bar": "missed, with an error in a change of 4.1% among films, against a bar of 3.5% and 19% for predicting no change", "least_change_taken_as_resolved": "7%"}, "dielectric constant κ": {"bar": "missed, with an error in a change of 37% (45% among films), against a bar of 15% and 90% for predicting no change", "least_change_taken_as_resolved": "57%"}, "Tauc gap": {"bar": "missed, with an error in a change of 23%, against a bar of 9% and 39% for predicting no change", "least_change_taken_as_resolved": "26%"}, "mean bond length": {"bar": "missed, with an error in a change of 2.7% among films, against a bar of 2% and 22% for predicting no change", "least_change_taken_as_resolved": "4%"}, "mean coordination number": {"bar": "missed, with an error in a change of 13% (15% among films), against a bar of 10% and 69% for predicting no change", "least_change_taken_as_resolved": "17%"}}}, "atoms_in_the_cell": {"Al": 31, "B": 5, "Ca": 7, "N": 4, "O": 55}, "density_g_per_cm3": 2.912, "youngs_modulus_gpa": 107.471, "mean_coordination": 4.395, "mean_bond_length_angstrom": 1.911, "formation_energy_ev_per_atom": -3.037, "bulk_modulus_gpa": 92.748, "shear_modulus_gpa": 41.117, "failures": [], "structure_from_the_learned_potential": {"cubic_cell_side_angstrom": 10.676, "positions_angstrom": {"Al": [[3.176, 7.728, 7.6], [0.91, 5.805, 2.273], [10.445, 10.384, 6.396], [5.288, 5.931, 2.1], [6.733, 3.519, 3.521], [6.04, 0.377, 3.935], [8.804, 8.749, 8.225], [4.873, 7.723, 10.196], [5.42, 2.541, 9.251], [8.461, 5.651, 2.373], [7.985, 3.559, 10.405], [4.318, 9.964, 1.65], [4.181, 1.118, 6.626], [7.683, 6.645, 0.068], [4.834, 2.823, 1.204], [8.623, 1.431, 4.995], [6.592, 6.532, 4.608], [1.597, 8.177, 2.699], [2.326, 2.404, 9.87], [6.812, 3.903, 6.634], [8.761, 5.654, 8.189], [6.154, 7.1, 7.318], [3.739, 10.494, 9.125], [6.68, 9.648, 10.3], [7.73, 8.979, 5.39], [9.561, 2.933, 2.394], [9.322, 2.246, 7.635], [7.372, 1.288, 1.352], [2.665, 5.809, 5.006], [10.525, 8.119, 0.277], [0.904, 4.391, 7.498]], "B": [[1.536, 3.204, 1.703], [0.517, 6.989, 8.566], [3.18, 1.667, 2.587], [4.462, 3.619, 5.273], [2.289, 10.095, 6.936]], "Ca": [[0.626, 0.32, 2.597], [1.598, 2.401, 5.201], [9.771, 4.744, 5.164], [8.773, 9.07, 2.479], [4.241, 8.791, 4.694], [2.671, 5.409, 10.182], [10.325, 0.8, 10.089]], "N": [[6.491, 2.434, 0.154], [10.566, 5.831, 8.129], [4.712, 9.586, 10.48], [3.406, 9.506, 7.618]], "O": [[1.889, 3.735, 8.794], [4.168, 1.126, 1.723], [7.706, 10.584, 4.509], [3.822, 2.791, 6.125], [4.718, 7.158, 8.473], [9.068, 9.197, 6.528], [8.636, 4.078, 1.394], [9.128, 1.442, 1.607], [1.26, 2.281, 0.631], [7.927, 7.702, 4.202], [6.516, 1.781, 2.908], [1.109, 7.228, 1.166], [6.221, 8.352, 6.066], [7.955, 2.134, 6.466], [2.551, 1.05, 3.554], [0.585, 2.952, 2.831], [1.174, 9.389, 6.598], [4.368, 6.474, 0.653], [10.362, 8.079, 9.109], [10.601, 3.121, 6.776], [2.912, 9.201, 2.34], [6.617, 7.868, 10.241], [2.428, 0.729, 6.528], [3.841, 4.578, 4.589], [10.062, 5.576, 3.052], [5.437, 9.75, 2.984], [5.877, 3.377, 5.106], [5.182, 6.818, 3.597], [7.862, 7.218, 8.009], [9.053, 2.713, 9.319], [7.259, 10.269, 1.117], [7.965, 5.24, 9.743], [3.977, 3.094, 10.298], [6.035, 3.664, 8.144], [5.469, 4.122, 2.277], [6.965, 6.186, 1.568], [5.065, 0.372, 5.343], [9.119, 7.205, 0.892], [8.612, 2.873, 3.922], [4.768, 1.142, 8.36], [7.92, 9.9, 9.124], [0.207, 8.952, 3.334], [1.987, 6.56, 3.493], [7.506, 5.135, 3.838], [8.384, 4.626, 6.885], [1.508, 4.569, 1.251], [1.421, 4.891, 5.841], [3.266, 7.11, 5.99], [2.987, 2.992, 2.206], [1.902, 7.11, 8.701], [6.209, 5.744, 6.206], [10.079, 0.647, 7.825], [10.421, 9.739, 0.768], [2.307, 0.714, 9.548], [10.265, 0.794, 4.998]]}}, "structure_relaxed_by_dft": {"cubic_cell_side_angstrom": 10.63, "positions_angstrom": {"Al": [[3.164, 7.68, 7.566], [0.907, 5.775, 2.256], [10.419, 10.321, 6.338], [5.249, 5.907, 2.093], [6.71, 3.512, 3.504], [6.014, 0.381, 3.916], [8.774, 8.732, 8.177], [4.844, 7.689, 10.152], [5.398, 2.536, 9.218], [8.417, 5.649, 2.357], [7.955, 3.541, 10.356], [4.314, 9.906, 1.649], [4.159, 1.127, 6.605], [7.64, 6.621, 0.058], [4.823, 2.806, 1.21], [8.59, 1.431, 4.973], [6.552, 6.51, 4.591], [1.581, 8.144, 2.688], [2.318, 2.386, 9.84], [6.78, 3.892, 6.598], [8.714, 5.628, 8.147], [6.126, 7.074, 7.289], [3.71, 10.446, 9.094], [6.641, 9.628, 10.237], [7.696, 8.949, 5.358], [9.529, 2.945, 2.397], [9.284, 2.208, 7.608], [7.352, 1.287, 1.35], [2.656, 5.789, 4.973], [10.477, 8.085, 0.271], [0.901, 4.359, 7.465]], "B": [[1.545, 3.184, 1.72], [0.511, 6.957, 8.522], [3.175, 1.639, 2.588], [4.439, 3.609, 5.248], [2.287, 10.041, 6.898]], "Ca": [[0.59, 0.327, 2.607], [1.588, 2.399, 5.168], [9.746, 4.771, 5.146], [8.711, 9.037, 2.465], [4.209, 8.766, 4.664], [2.656, 5.378, 10.134], [10.327, 0.793, 10.046]], "N": [[6.469, 2.419, 0.148], [10.52, 5.794, 8.102], [4.682, 9.545, 10.438], [3.397, 9.459, 7.59]], "O": [[1.877, 3.708, 8.763], [4.164, 1.105, 1.72], [7.677, 10.546, 4.48], [3.798, 2.795, 6.114], [4.699, 7.116, 8.435], [9.043, 9.145, 6.474], [8.59, 4.065, 1.386], [9.103, 1.442, 1.62], [1.263, 2.248, 0.658], [7.889, 7.67, 4.176], [6.483, 1.78, 2.893], [1.106, 7.196, 1.154], [6.19, 8.328, 6.038], [7.916, 2.106, 6.45], [2.538, 1.016, 3.55], [0.595, 2.956, 2.854], [1.186, 9.316, 6.528], [4.332, 6.446, 0.65], [10.311, 8.055, 9.064], [10.549, 3.096, 6.744], [2.913, 9.146, 2.343], [6.586, 7.85, 10.187], [2.409, 0.728, 6.498], [3.813, 4.553, 4.544], [10.017, 5.541, 3.029], [5.434, 9.692, 2.977], [5.852, 3.362, 5.083], [5.141, 6.799, 3.585], [7.835, 7.194, 7.964], [9.033, 2.688, 9.286], [7.229, 10.227, 1.102], [7.923, 5.213, 9.694], [3.958, 3.079, 10.266], [6.013, 3.652, 8.112], [5.449, 4.107, 2.265], [6.918, 6.176, 1.558], [5.035, 0.382, 5.32], [9.078, 7.167, 0.892], [8.569, 2.875, 3.913], [4.734, 1.139, 8.336], [7.865, 9.886, 9.05], [0.19, 8.908, 3.332], [1.972, 6.532, 3.476], [7.468, 5.125, 3.819], [8.351, 4.614, 6.833], [1.518, 4.542, 1.242], [1.419, 4.869, 5.817], [3.26, 7.078, 5.958], [2.987, 2.969, 2.215], [1.897, 7.077, 8.668], [6.168, 5.72, 6.179], [10.053, 0.611, 7.782], [10.381, 9.702, 0.772], [2.271, 0.696, 9.514], [10.229, 0.793, 4.956]]}}, "run_times": ["melt and quench on the learned potential PET-MAD-S 1.6 (with VASP's single points, to correct its pressure), 6 runs (97 to 102 atoms): 5,254 to 6,479 s each on 4 vCPUs (AMD EPYC).", "r²SCAN+rVV10 relaxation in VASP, 6 runs (97 to 102 atoms): 223 to 808 s each on 16 vCPUs (AMD EPYC, Intel Xeon).", "r²SCAN response to a field in VASP, 4 runs (100 to 102 atoms): 791 to 1,341 s each on 16 vCPUs (AMD EPYC, Intel Xeon).", "r²SCAN+rVV10 force constants in VASP, 4 runs (100 to 102 atoms): 423 to 632 s each on 16 vCPUs (AMD EPYC, Intel Xeon).", "r²SCAN+rVV10 elastic constants in VASP, 6 runs (97 to 102 atoms): 592 to 1,063 s each on 16 vCPUs (AMD EPYC, Intel Xeon).", "HSE06 levels in VASP, 4 runs (100 to 102 atoms): 82 to 234 s each on 16 vCPUs (AMD EPYC, Intel Xeon).", "r²SCAN optical spectrum in VASP, 4 runs (100 to 102 atoms): 334 to 978 s each on 16 vCPUs (AMD EPYC)."]}